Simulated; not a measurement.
{"film": "amorphous Ga–Zn oxide (Ga:Zn = 5:1)", "defect": "one added H", "series": "Added H atoms in amorphous Ga–Zn oxide (Ga:Zn = 5:1), from site to site", "method": "Plane-wave PAW DFT in our DFT code, at the one k-point (¼, ¼, ¼) and at the film's own fixed lattice. r²SCAN found the structures, with the middle of a smooth cutoff at 330 eV in the searches and then at 540 eV. HSE06, DD-PBE0 and HISS are single points at those structures, at 510 eV. DD-PBE0 has 1/ε∞ = 0.309 of exact exchange, by the film's calculated ε∞, and HISS is a double range-separated hybrid. An even number of electrons was relaxed without spin, and then tested for a lower magnetic state in r²SCAN, but in the hybrids only at saddles with a narrow gap. \"HSE06, relaxed\" is no single point, but has each structure converged again in HSE06. At each charge DFT relaxed starting structures about the site, and for a full shell that stayed there a learned potential proposed more. The lowest form at the site was taken, which needn't be the lowest in the cell. Where hops were searched, it then settled, step by step, into any lower minimum that it reaches with its electrons kept, either over less than 0.2 eV or, if that minimum is no hop away, by a way no higher than its lowest hop. Values are for the settled form unless they say otherwise. H was searched throughout one sphere, of radius 3.5 Å about an O, so its forms lie at different places. At +1 it's a hydroxyl. At −1 it was searched as H⁻ on metal, and separately as a hydroxyl beside two electrons that metals trap within 4.2 Å of the H, and a level takes the lower of those in each method unless it says otherwise. That second search mostly began by drawing two metals together as the O between them made way. It had no learned potential, hops or settling, so how fast its form arises is unknown, and charge 0 wasn't started from it. A hop moves an O or H by over 1.5 Å to another site, or changes what an H is bonded to. It keeps any trapped electrons at every minimum and saddle on its way, and in r²SCAN has a barrier back of at least 0.15 eV. Its barrier is r²SCAN's highest saddle over the start, with no zero-point energy or correction for images. Where it has several, those within 0.1 eV of that one were tested too, and some lower ones, as where its prefactor is large. Its rate adds the waiting time over any of them that lengthens the wait by a quarter or more in some method. An untested one may still be the slowest. A rate is along that one way, and counts no time in any minimum but the start. A hop's end may fall further. A single hop may be undone, so these aren't the activation energies of diffusion. Climbing-image nudged elastic bands (NEBs) ran towards the likeliest neighbouring minima. A saddle was sought at each hump, and any that converged was relaxed down both sides, until saddles, or NEBs with no hump, joined the two ends, or a few rounds had run. The lowest hops found are given, with each sort of end in turn. Rates are from harmonic transition-state theory with quantum modes and no thermal expansion, times Skodje and Truhlar's tunnelling factor for a parabolic barrier. A prefactor is one saddle's rate divided by exp(−barrier/kT), so it includes the zero-point energy, which the barrier leaves out. Every method's rate has r²SCAN's prefactor, in which any other mode within 15 cm⁻¹ of zero counts as 15. The modes are the whole cell's, at the lower cutoff. Structures and charges are r²SCAN's. In, Ga and Zn count as bonded to O within 2.65, 2.35 and 2.5 Å, and to H within 2.45, 2.2 and 2.25. A bond to O is broken or made if it passes that by 0.15 Å on both sides. Coordinates are in Å from the O, the vacant site, the H or the middle of two H.", "film's_making": "The film is modelled by 8 cubic, periodic and stoichiometric cells of 174 atoms, with no surface and no hydrogen of their own. A learned potential cooled each from a melt, at 10 K/ps from 1,900 to 700 K, at no pressure. r²SCAN relaxed the cells to zero pressure, though a cube keeps a shear stress of about 1 GPa, and aged them: it put a vacancy (neutral, and +2) or a proton at each O, or a hydride beside each metal atom, relaxed, undid that and relaxed again, and kept any form that was over 0.04 eV lower with no O–O or metal–metal bond. A wider search can still find lower ones. A sputtered or ALD film isn't made so, and its structure may differ.", "known_errors": "At 34 sites r²SCAN's search was repeated with twice the effort and another seed. Of their 50 lowest barriers, 37 stayed within 0.05 eV. The rest moved by a median of 24%, and three several-fold, mostly as the defect began in another form. At the full cutoff and with opposite finite differences, 12 hops' r²SCAN prefactors moved by 0.08 of a decade (root mean square; 20%), but the harmonic approximation itself wasn't tested. Converged again in cells eight times as large, in r²SCAN at the lower cutoff, 61 barriers moved by 0.10 eV (root mean square; 12% of their mean), and most where the defect rearranges the film widely. Nine more had saddles whose filled level lay over r²SCAN's conduction edge or within 0.3 eV of it, and at least four of those ionised. Even with their electrons kept at the defect, the nine fell by 25% on average (17% in HSE06 at those structures), and two by over 75%. At the same structures, 31 r²SCAN barriers differed in VASP by 0.05 eV (root mean square; 6%). Against the RPA at the same structures, 36 barriers of defects with H were on average 12% lower in r²SCAN, and 7 to 8% in HSE06 and DD-PBE0, while HISS's scattered by 12%. For 24 of bare vacancies, the root mean square difference was 5% in HSE06 and DD-PBE0, 10% in r²SCAN and 14% in HISS. ", "lab_check": "We found no measurement of single hops in a film, or of H⁻'s, so only H⁺'s long-range diffusion was tested. For H⁺ in crystalline In₂O₃, HSE06's diffusivity at 450 °C was 6 times the measured one, within our bar of 30 times, but its activation energy was 44% (0.21 eV) too high, which misses our bar of 25%. In amorphous InGaZnO₄, HSE06's diffusivity (a geometric mean of eight cells) was off from four measured ones by a factor of 12 (from the logarithms' root mean square), within the bar of 30, being about 12 times too low at 100 °C and 19 times too high at 400. Its activation energy was 54% (0.44 eV) over the slope through those four, which misses the bar of 25%, and the other methods' were 46 to 68% over. The search was widened after the first comparison, in which HSE06 had a factor of 14 and 61%. The four are from one study, by way of a later paper's figure, of films rich in H whose ratio we took to be 1:1:1, and don't lie on one line: deuterium's slope up to 200 °C is 0.89 eV, and H's from 300 °C is 1.29. In crystalline ZnO, where we set no bar as measured slopes disagree, HSE06's diffusivity at 300 °C was about 85 times two measured ones, which traps may lower. Models of films' anneals and transistors' drift that were built on like calculations have missed their tests against measurements.", "cell": {"atoms": "Ga60 Zn12 O102", "side_Å": 12.83, "film's_density_g/cm³": 5.2}, "site": "cell 3, site 147, an O that was chosen at random, apart from its cell's others", "charges": [{"charge": "+1", "start": {"hydrogen_is": "a hydroxyl", "hydrogen": [{"nearest_O_Å": 0.982, "next_O_Å": 1.83, "between_those_O_Å": 2.79, "nearest_O's_metals": "Ga at 1.85 Å (4 O), Zn at 2.12 Å (4 O)", "Bader_charge_e": 0.62}]}, "search": "23 relaxations at neighbouring places, 42 NEBs and 47 saddles", "hops": [{"hop": "the proton moves to another O", "saddles_on_the_way": 1, "H_moves_Å": [2.11], "film's_change": {"furthest_move": "Zn by 0.89 Å", "move_over_0.5_Å": "2 Zn, 1 O and 1 Ga", "bonds_broken": "2 Ga–O and 1 Zn–O", "bonds_made": "3 Ga–O and 2 Zn–O"}, "saddle": {"its_unstable_mode_moves_most": "H", "hydrogen": [{"nearest_O_Å": 1.177, "next_O_Å": 1.26, "between_those_O_Å": 2.38, "nearest_O's_metals": "Ga at 1.86 Å (4 O), Ga at 1.88 Å (4 O)", "Bader_charge_e": 0.62}], "atoms_within_3.5_Å_of_the_moving_H_xyz": "H 0.00 0.00 0.00; O 0.62 0.07 -1.00; O -0.17 -0.27 1.22; Ga 1.20 0.97 1.44; Ga 1.07 -1.76 -0.95; O 1.05 2.48 0.52; Zn -2.16 -0.92 1.43; Ga 1.12 1.21 -2.38; O -0.48 -2.43 -1.51; O -2.81 0.72 0.35; O 2.76 0.06 1.00; Zn 0.52 -2.05 2.06; O 1.45 -2.79 0.55; O -1.90 0.74 -2.51; Ga -3.01 -0.12 -1.27; O -2.88 -1.80 -0.47; Ga 3.39 -0.06 -0.76", "imaginary_wavenumber_cm⁻¹": 834}, "end": {"hydrogen_is": "a hydroxyl", "hydrogen": [{"nearest_O_Å": 0.968, "next_O_Å": 2.12, "between_those_O_Å": 2.71, "nearest_O's_metals": "Ga at 1.86 Å (4 O), Ga at 2.01 Å (5 O)", "Bader_charge_e": 0.61}]}, "end_over_the_start_eV": {"r²SCAN": 0.06, "HSE06": 0.07, "DD-PBE0": 0.07, "HISS": 0.11, "HSE06, relaxed": 0.07}, "barrier_eV": {"r²SCAN": 0.65, "HSE06": 0.66, "DD-PBE0": 0.66, "HISS": 0.69, "HSE06, relaxed": 0.66}, "barrier's_range_across_methods": {"eV": 0.04, "percent_of_their_mean": 7}, "zero-point_change_eV": -0.11, "rates": {"100 °C": {"prefactor_THz": 310.0, "log10_of_the_rate_per_second": {"r²SCAN": 5.8, "HSE06": 5.6, "DD-PBE0": 5.6, "HISS": 5.1, "HSE06, relaxed": 5.6}, "range_in_decades": 0.6, "H's_rate_over_D's": 4.0}, "250 °C": {"prefactor_THz": 100.0, "log10_of_the_rate_per_second": {"r²SCAN": 7.8, "HSE06": 7.7, "DD-PBE0": 7.7, "HISS": 7.3, "HSE06, relaxed": 7.7}, "range_in_decades": 0.4, "H's_rate_over_D's": 2.7}, "400 °C": {"prefactor_THz": 58.0, "log10_of_the_rate_per_second": {"r²SCAN": 8.9, "HSE06": 8.8, "DD-PBE0": 8.8, "HISS": 8.6, "HSE06, relaxed": 8.8}, "range_in_decades": 0.3, "H's_rate_over_D's": 2.2}}}, {"hop": "the proton moves to another O", "saddles_on_the_way": 1, "H_moves_Å": [3.46], "film's_change": {"furthest_move": "Zn by 0.89 Å", "move_over_0.5_Å": "2 Zn and 1 O", "bonds_broken": "2 Zn–O", "bonds_made": "2 Ga–O and 2 Zn–O"}, "saddle": {"its_unstable_mode_moves_most": "H", "hydrogen": [{"nearest_O_Å": 1.216, "next_O_Å": 1.23, "between_those_O_Å": 2.45, "nearest_O's_metals": "Ga at 1.89 Å (4 O), Ga at 2.06 Å (5 O), Zn at 2.11 Å (5 O)", "Bader_charge_e": 0.62}], "atoms_within_3.5_Å_of_the_moving_H_xyz": "H 0.00 0.00 0.00; O 0.85 0.86 -0.15; O -0.84 -0.91 0.03; Zn -2.16 0.63 0.12; Zn 2.04 -0.48 0.97; Ga 1.55 0.11 -1.94; O 1.97 -1.35 -0.75; O 0.61 0.70 2.51; Ga -1.17 -1.53 -2.01; Ga -1.04 -2.32 1.31; O 0.14 -0.50 -2.86; Ga 1.60 2.55 -0.56; O -2.48 -0.11 -2.16; O -2.38 1.23 1.97; O -2.24 2.34 -0.94; O 1.40 1.99 -2.38", "imaginary_wavenumber_cm⁻¹": 920}, "end": {"hydrogen_is": "a hydroxyl", "hydrogen": [{"nearest_O_Å": 0.989, "next_O_Å": 1.73, "between_those_O_Å": 2.71, "nearest_O's_metals": "Ga at 1.89 Å (4 O), Zn at 2.18 Å (5 O), Ga at 2.30 Å (6 O)", "Bader_charge_e": 0.6}]}, "end_over_the_start_eV": {"r²SCAN": 0.17, "HSE06": 0.18, "DD-PBE0": 0.19, "HISS": 0.29, "HSE06, relaxed": 0.18}, "barrier_eV": {"r²SCAN": 0.72, "HSE06": 0.76, "DD-PBE0": 0.78, "HISS": 0.88, "HSE06, relaxed": 0.76}, "barrier's_range_across_methods": {"eV": 0.15, "percent_of_their_mean": 20}, "zero-point_change_eV": -0.14, "rates": {"100 °C": {"prefactor_THz": 770.0, "log10_of_the_rate_per_second": {"r²SCAN": 5.1, "HSE06": 4.7, "DD-PBE0": 4.3, "HISS": 3.0, "HSE06, relaxed": 4.7}, "range_in_decades": 2.1, "H's_rate_over_D's": 4.9}, "250 °C": {"prefactor_THz": 200.0, "log10_of_the_rate_per_second": {"r²SCAN": 7.3, "HSE06": 7.0, "DD-PBE0": 6.8, "HISS": 5.9, "HSE06, relaxed": 7.0}, "range_in_decades": 1.5, "H's_rate_over_D's": 3.0}, "400 °C": {"prefactor_THz": 110.0, "log10_of_the_rate_per_second": {"r²SCAN": 8.6, "HSE06": 8.4, "DD-PBE0": 8.2, "HISS": 7.4, "HSE06, relaxed": 8.4}, "range_in_decades": 1.2, "H's_rate_over_D's": 2.4}}}, {"hop": "the proton moves to another O", "saddles_on_the_way": 2, "H_moves_Å": [2.49], "film's_change": {"furthest_move": "Zn by 0.87 Å", "move_over_0.5_Å": "2 Zn and 2 O", "bonds_broken": "1 Ga–O and 1 Zn–O", "bonds_made": "3 Ga–O and 2 Zn–O"}, "saddle": {"its_unstable_mode_moves_most": "H", "hydrogen": [{"nearest_O_Å": 1.248, "next_O_Å": 1.25, "between_those_O_Å": 2.5, "nearest_O's_metals": "Ga at 1.81 Å (5 O), Ga at 1.83 Å (4 O)", "Bader_charge_e": 0.64}], "atoms_within_3.5_Å_of_the_moving_H_xyz": "H 0.00 0.00 0.00; O 1.12 0.44 0.32; O -1.11 -0.52 -0.26; Ga 2.36 -0.88 0.39; O -0.30 2.07 -1.57; Ga 1.39 2.14 0.95; Ga -2.67 0.08 0.62; O -0.36 2.38 1.47; Ga -1.46 -1.67 -1.75; O 1.49 -2.47 0.64; Ga -1.31 2.68 -0.13; O 2.21 -1.33 -1.53; Zn -0.46 -2.77 1.06; Ga -0.25 0.99 -3.04; O -0.43 -0.84 -3.08; O -2.27 0.82 2.44; O -2.91 1.85 0.06", "imaginary_wavenumber_cm⁻¹": 1097}, "end": {"hydrogen_is": "a hydroxyl", "hydrogen": [{"nearest_O_Å": 0.983, "next_O_Å": 1.89, "between_those_O_Å": 2.72, "nearest_O's_metals": "Ga at 1.85 Å (5 O), Ga at 1.85 Å (4 O)", "Bader_charge_e": 0.63}]}, "end_over_the_start_eV": {"r²SCAN": 0.37, "HSE06": 0.42, "DD-PBE0": 0.45, "HISS": 0.57, "HSE06, relaxed": 0.42}, "barrier_eV": {"r²SCAN": 0.89, "HSE06": 0.95, "DD-PBE0": 1.01, "HISS": 1.16, "HSE06, relaxed": 0.95}, "barrier's_range_across_methods": {"eV": 0.27, "percent_of_their_mean": 27}, "zero-point_change_eV": -0.17, "rates": {"100 °C": {"prefactor_THz": 2300.0, "log10_of_the_rate_per_second": {"r²SCAN": 3.4, "HSE06": 2.5, "DD-PBE0": 1.7, "HISS": -0.2, "HSE06, relaxed": 2.5}, "range_in_decades": 3.6, "H's_rate_over_D's": 6.1}, "250 °C": {"prefactor_THz": 420.0, "log10_of_the_rate_per_second": {"r²SCAN": 6.1, "HSE06": 5.4, "DD-PBE0": 4.9, "HISS": 3.5, "HSE06, relaxed": 5.4}, "range_in_decades": 2.6, "H's_rate_over_D's": 3.3}, "400 °C": {"prefactor_THz": 180.0, "log10_of_the_rate_per_second": {"r²SCAN": 7.6, "HSE06": 7.1, "DD-PBE0": 6.7, "HISS": 5.6, "HSE06, relaxed": 7.1}, "range_in_decades": 2.0, "H's_rate_over_D's": 2.5}}}]}, {"charge": "−1", "start": {"hydrogen_is": "H on metal", "hydrogen": [{"nearest_O_Å": 2.248, "its_metals": "Ga at 1.64 Å (5 O), Ga at 1.71 Å (4 O)", "Bader_charge_e": -0.48}]}, "search": "22 relaxations at neighbouring places, 16 NEBs and 22 saddles", "ionising": "It can give electrons to the conduction band, as it becomes a hydroxyl. In r²SCAN the lowest such way found has its top 1.74 eV over the start. That is only an upper bound, and has no rate, since the band lies well over its true edge at this k-point.", "hops": [{"hop": "H moves among the metals", "saddles_on_the_way": 2, "H_moves_Å": [2.59], "film's_change": {"furthest_move": "O by 1.59 Å", "move_over_0.5_Å": "2 O", "bonds_broken": "1 Ga–O"}, "saddle": {"its_unstable_mode_moves_most": "H", "hydrogen": [{"nearest_O_Å": 2.326, "its_metals": "Ga at 1.53 Å (3 O)", "Bader_charge_e": -0.35}], "atoms_within_3.5_Å_of_the_moving_H_xyz": "H 0.00 0.00 0.00; Ga -0.40 0.65 -1.33; O -1.19 -1.88 0.69; O -2.00 1.30 0.56; O 2.39 0.00 0.77; O 1.36 1.30 -1.76; O -0.87 -0.91 -2.39; Ga -1.08 -2.24 -1.12; Zn -2.53 -0.44 0.95; O 2.08 -1.59 -1.17; Ga 2.64 0.18 -1.16; Ga 2.09 -1.94 0.70; Ga 2.04 1.43 1.85; Ga -1.12 2.71 1.15; O 0.85 2.79 1.27; O -1.37 2.00 -2.18", "imaginary_wavenumber_cm⁻¹": 122}, "end": {"hydrogen_is": "H on metal", "hydrogen": [{"nearest_O_Å": 2.439, "its_metals": "Ga at 1.55 Å (3 O)", "Bader_charge_e": -0.4}]}, "end_over_the_start_eV": {"r²SCAN": 0.32, "HSE06": 0.34, "DD-PBE0": 0.34, "HISS": 0.3, "HSE06, relaxed": 0.34}, "barrier_eV": {"r²SCAN": 0.47, "HSE06": 0.48, "DD-PBE0": 0.49, "HISS": 0.49, "HSE06, relaxed": 0.49}, "barrier's_range_across_methods": {"eV": 0.02, "percent_of_their_mean": 5}, "zero-point_change_eV": -0.02, "rates": {"100 °C": {"prefactor_THz": 6.2, "log10_of_the_rate_per_second": {"r²SCAN": 6.5, "HSE06": 6.3, "DD-PBE0": 6.1, "HISS": 6.2, "HSE06, relaxed": 6.2}, "range_in_decades": 0.3, "H's_rate_over_D's": 1.1}, "250 °C": {"prefactor_THz": 5.9, "log10_of_the_rate_per_second": {"r²SCAN": 8.3, "HSE06": 8.1, "DD-PBE0": 8.0, "HISS": 8.0, "HSE06, relaxed": 8.1}, "range_in_decades": 0.2, "H's_rate_over_D's": 1.0}, "400 °C": {"prefactor_THz": 5.8, "log10_of_the_rate_per_second": {"r²SCAN": 9.3, "HSE06": 9.1, "DD-PBE0": 9.1, "HISS": 9.1, "HSE06, relaxed": 9.1}, "range_in_decades": 0.2, "H's_rate_over_D's": 1.0}}}, {"hop": "from H on metal to a hydroxyl", "saddles_on_the_way": 2, "H_moves_Å": [1.48], "film's_change": {"furthest_move": "O by 1.51 Å", "move_over_0.5_Å": "3 O and 1 Ga", "bonds_broken": "2 Ga–O", "bonds_made": "2 Ga–O"}, "saddle": {"its_unstable_mode_moves_most": "H", "hydrogen": [{"nearest_O_Å": 1.284, "next_O_Å": 2.35, "between_those_O_Å": 2.93, "nearest_O's_metals": "Ga at 2.03 Å (4 O), Zn at 2.04 Å (4 O), Ga at 2.05 Å (5 O)", "Bader_charge_e": 0.08}], "atoms_within_3.5_Å_of_the_moving_H_xyz": "H 0.00 0.00 0.00; O -0.65 -0.90 0.64; Ga 0.00 1.54 -0.94; Ga -0.83 -1.10 -1.37; O -0.99 2.00 0.71; Zn -2.11 0.45 1.05; Ga 2.50 -1.07 0.75; O 2.59 -0.70 -1.12; O 2.73 0.86 0.89; O -1.06 0.10 -2.80; O 0.55 -2.33 -1.90; Ga -0.13 -2.18 2.16; O -3.00 0.06 -0.76; O 1.73 2.27 -1.33; O 1.61 -1.55 2.42; Ga 3.06 1.08 -1.02", "imaginary_wavenumber_cm⁻¹": 1308}, "end": {"hydrogen_is": "a hydroxyl", "hydrogen": [{"nearest_O_Å": 0.969, "next_O_Å": 2.21, "between_those_O_Å": 2.74, "nearest_O's_metals": "Ga at 1.99 Å (5 O), Zn at 2.05 Å (4 O)", "Bader_charge_e": 0.56}], "trapped_electrons": {"of_the_highest_filled_level": "Ga with 3 O has 20% (and gains 0.63 e), Ga with 3 O has 17% (and gains 0.53 e)", "closest_of_those_metals": "Ga–Ga at 2.47 Å, against 3.09 in the perfect film"}}, "end_over_the_start_eV": {"r²SCAN": 0.41, "HSE06": 0.35, "DD-PBE0": 0.41, "HISS": 0.52, "HSE06, relaxed": 0.33}, "barrier_eV": {"r²SCAN": 1.29, "HSE06": 1.31, "DD-PBE0": 1.38, "HISS": 1.56, "HSE06, relaxed": 1.31}, "barrier's_range_across_methods": {"eV": 0.27, "percent_of_their_mean": 19}, "zero-point_change_eV": -0.1, "rates": {"100 °C": {"prefactor_THz": 910.0, "log10_of_the_rate_per_second": {"r²SCAN": -2.5, "HSE06": -2.7, "DD-PBE0": -3.7, "HISS": -6.1, "HSE06, relaxed": -2.7}, "range_in_decades": 3.6, "H's_rate_over_D's": 4.9}, "250 °C": {"prefactor_THz": 220.0, "log10_of_the_rate_per_second": {"r²SCAN": 1.9, "HSE06": 1.8, "DD-PBE0": 1.0, "HISS": -0.7, "HSE06, relaxed": 1.8}, "range_in_decades": 2.6, "H's_rate_over_D's": 2.5}, "400 °C": {"prefactor_THz": 130.0, "log10_of_the_rate_per_second": {"r²SCAN": 4.4, "HSE06": 4.3, "DD-PBE0": 3.7, "HISS": 2.4, "HSE06, relaxed": 4.3}, "range_in_decades": 2.0, "H's_rate_over_D's": 2.0}}}]}], "note_on_the_runs": "A run of rough relaxations has up to four, with the time of all and the steps of the longest.", "run_times": ["rough r²SCAN relaxations of a search, in our DFT code, 13 runs (175 atoms): 237 to 1,472 s each on 4 vCPUs (AMD EPYC, Intel Xeon).", "rough r²SCAN bands, with their saddles and descents, in our DFT code, 43 runs (175 atoms): 240 to 8,928 s each on 4 vCPUs (AMD EPYC, Intel Xeon).", "rough r²SCAN bands, with their saddles and descents, in our DFT code, 12 runs (175 atoms): 232 to 2,491 s each on 8 vCPUs (AMD EPYC, AMD EPYC 9755, Intel Xeon).", "r²SCAN saddle search and single point, in our DFT code (175 atoms): 524 s on 8 vCPUs (AMD EPYC 9755).", "single points in HSE06, DD-PBE0, HISS, with the search for lower states, in our DFT code, 10 runs (175 atoms): 38 to 65 s each on one H100.", "HSE06 saddle search and single point, in our DFT code, 4 runs (175 atoms): 25 to 29 s each on one H100.", "r²SCAN relaxation and single point, in our DFT code, 4 runs (175 atoms): 12 to 13 s each on one H100.", "HSE06 relaxation and single point, in our DFT code, 5 runs (175 atoms): 20 to 33 s each on one H100.", "the whole cell's rough r²SCAN force constants, by finite differences, in our DFT code, 7 runs (175 atoms): 169 to 215 s each on one H100.", "r²SCAN saddle search and single point, in our DFT code, 5 runs (175 atoms): 13 to 15 s each on one H100.", "r²SCAN relaxation and single point, in our DFT code (175 atoms): 351 s on 8 vCPUs (AMD EPYC 9755).", "rough r²SCAN bands, with their saddles and descents, in our DFT code, 3 runs (175 atoms): 13 to 122 s each on one H100.", "HSE06 saddle search and single point, in our DFT code (175 atoms): 1,262 s on 16 vCPUs (AMD EPYC 9755)."]}